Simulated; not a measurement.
{"formula": "Cs2HfIBr5", "space_group": "I4mm", "property": "orbital make-up of the electronic states", "method": {"name": "r²SCAN+rVV10, with Löwdin's projections of the states", "program": "our DFT code", "known_error": "In our tests on 61 crystals, our DFT code and VASP agreed within 0.05 eV on a centre and 1 point on a share nine times in ten, but another choice of orbitals often changes a share by 10 to 60% of itself, and typically moves a centre by 0.1 eV, or by 0.3 for an early metal's d and 0.7 for a metal's p."}, "notes": ["Our DFT code projects the states on free atoms' orbitals, made orthogonal by Löwdin's method, and our own script averages over energy, so counts and shares are approximate.", "A shell's centre is the mean energy of the middle 80% of its filled states, over all its element's atoms, and its marks are the means around their 10% and 90% points. Its count includes its share of the bonds, so a formally empty shell has one too.", "Energies are from the valence-band top, and states are counted down to −17 eV. A shell may have gaps between its marks, so its centre is a mean and needn't be a level. Weight in a distant band can pull a mark far out, and the centre too.", "The shares of the highest filled and the lowest empty state are means over any states that are degenerate with them. Those within 0.3 eV can differ, since a flatter band nearby can outweigh that state.", "The rest of the states lies in shells that aren't named, such as most elements' outer s, or in no orbital, as between the atoms. Most metals' empty p shells aren't projected on, so their neighbours' counts and shares take in part of that weight.", "The empty d shell of Cs isn't projected on, so the other atoms' shares take in part of that weight.", "These states are calculated without spin–orbit coupling, which would split Br 4p, Cs 5p, Hf 5d and I 5p.", "The remaining notes are on the crystal's structure and ground state.", "The gap of a halide in r²SCAN+rVV10 is typically 25 to 35% too narrow, by our tests.", "With spin–orbit coupling a gap in r²SCAN+rVV10 is usually too narrow, so it needn't be nearer the real one than the gap without."], "structure": {"cell": {"a": 7.741, "c": 10.916}, "sites": [["Cs", "4b", 0, 0.5, 0], ["Hf", "2a", 0, 0, 0.2472], ["I", "2a", 0, 0, 0.5091], ["Br", "2a", 0, 0, 0.0084], ["Br", "8c", 0.2384, 0.2384, 0.2513]], "relaxed_in": "r²SCAN+rVV10", "starting_structure": "a calculated one from the Alexandria database"}, "values": {"filled_shells": {"Cs 5p": {"electrons_per_atom": 6.0, "centre_eV": -7.03, "lower_mark_eV": -7.1, "upper_mark_eV": -7.0}, "Hf 5d": {"electrons_per_atom": 2.5, "centre_eV": null, "lower_mark_eV": null, "upper_mark_eV": -2.0}, "I 5p": {"electrons_per_atom": 5.4, "centre_eV": -1.04, "lower_mark_eV": -2.7, "upper_mark_eV": -0.2}, "Br 4p": {"electrons_per_atom": 5.5, "centre_eV": -1.88, "lower_mark_eV": -3.1, "upper_mark_eV": -0.8}}, "shares_within_0.3_eV_of_the_valence_band_top_percent": {"I 5p": 63, "Br 4p": 35, "Hf 5d": 1, "the rest": 1}, "shares_within_0.3_eV_of_the_conduction_band_bottom_percent": {"Hf 5d": 76, "Br 4p": 13, "I 5p": 2, "the rest": 8}, "shares_of_the_highest_filled_state_percent": {"I 5p": 66, "Br 4p": 33, "the rest": 1}, "shares_of_the_lowest_empty_state_percent": {"Hf 5d": 79, "Br 4p": 9, "I 5p": 1, "the rest": 10}}, "ground_state": {"method": "r²SCAN+rVV10", "program": "our DFT code", "energy_above_hull_meV_per_atom": 7, "magnetic_order": "none"}, "notes_on_the_results": {"notes": ["Part of Hf 5d lies far down, among the s bands, which pull its lower mark down to −11.8 eV, and can pull its centre too, which comes out at −3.29 eV, so neither is given as a value.", "The highest energy at which Cs 5p holds most of the states is −6.91 eV, and the next band begins 2.65 eV above that."]}, "run_times": {"this_property": ["Our DFT code, r²SCAN+rVV10 single point with density of states (9 atoms, 5×5×5 k-mesh, 10×10×10 k-mesh for the density of states): 33 s on 16 vCPUs (Intel Xeon)."]}}